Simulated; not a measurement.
{"property": "the formation energy and dipole of a step, from a vicinal face", "crystal": "bcc Mo", "terrace": "(110)", "step": "the step along [1-10]", "vicinal_face": "(5 5 -2)", "PBEsol_sizes_ang": {"terraces' width": 7.82, "step's period": 4.42, "step's height": 2.21}, "series": ["The step along [1-10] on Mo(110), by the terraces' width", "The step along [1-10] between (110) terraces, on the (5 5 -2) faces of bcc crystals, by the crystal"], "method": "Plane-wave PAW DFT in VASP 6.6.1, in r²SCAN+rVV10, PBEsol, RPBE and LDA, with the dataset Mo_pv (made for PBE), a cutoff of 400 eV and 0.3 eV of first-order Methfessel–Paxton smearing, from which the energies are extrapolated to none. In rVV10, b is 11.95. PBEsol relaxed the atoms, keeping their symmetry, until no force passed 0.007 eV/Å, with rough real-space projectors and 24 k-points in the whole zone. Each method's energy is a single point on that structure, stretched to the method's own bulk lattice, on 104 k-points in PBEsol and as dense a mesh in the others. Each slab's energy includes a small correction for the truncation of its Ewald sum. The runs have no spin. There is no spin–orbit, zero-point or thermal term. No reconstruction was tried, though some real faces and edges have one.", "definitions": "A vicinal face is a regular staircase of terraces and steps, each one layer high. The step's energy is the face's energy less that of its terraces, for each period or length of step, so it includes the steps' interaction at this spacing. The terraces' part is read from a straight line through the energies of relaxed flat slabs of 4 to 12 layers, whose single points have 1525 k-points, at as many Mo atoms for the area projected on the terrace. That fit, and the mean that gives the terrace's work function, weight the thicker slabs more. The dipole is the fall in the work function from the flat terrace's, times the face's area for each period of step and the vacuum's permittivity, and is positive with its positive end outward. Each slab was cut from the bulk crystal with a centre of inversion, so that its two faces are alike, and no atom is held. Lengths are in Å, and atoms are listed from the outermost in. Neighbours are those within 3.25 Å as cut. An atom's move and the mean change in its distances to them are from the slab as cut. Its d centre is the mean energy of its filled d states, relative to the Fermi level.", "known_errors": "This method missed our check against 13 measured step energies, some of which are free energies at high temperature. r²SCAN+rVV10's median error was 17% (PBEsol 11%, LDA 14%, RPBE 41%), within our mark of 20%, but only 61% of clearly different pairs came in the right order, where we asked for 80%. Its eight values on Cu, Ag, Pt and Pb were all within 20%, and two on TiN(100) within 31%. On Nb(110) it was five times the measured value, whose surface probably held oxygen. Its dipoles were 28% under the measured one on Cu(111), and 76% under on Pt(111). In PBEsol tests, steps' energies on Cu(111), Cu(100), Ru(0001), Mo(110) and Ir(111) stayed within ±1.5% in slabs 16 to 24 Å thick. Al's were up to 17% higher at 18 Å than at 24 Å with a denser k-mesh and wider smearing, and their dipoles were up to 3.5 times as large, or of the other sign. From 24 to 36 Å, four of Al's then stayed within ±3%, though their dipoles still moved by 10 to 28%. One on Ir(110) varied by ±9% from 18 to 30 Å, one on Pb(100) by ±10% from 18 to 24 Å, and one on Pb(111) by ±13% from 18 to 36 Å. On wide terraces of Cu and Ag, a k-mesh 1.7 times as dense each way moved them by 1 to 3%. Relaxing in each method moved those on Cu, Ru, Mo and TiN(100) by at most 0.5%. None of 13 steps found a lower structure when shaken in a cell twice as long.", "step_energy_meV_per_period": {"r²SCAN+rVV10": 822, "PBEsol": 791, "RPBE": 664, "LDA": 805}, "step_energy_meV_per_ang": {"r²SCAN+rVV10": 184.6, "PBEsol": 178.9, "RPBE": 148.0, "LDA": 182.9}, "agreement": "The methods agree on its sign, and their range is 20% of their mean.", "changes_in_PBEsol's_energy_per_period_in_numerical_checks": {"a slab about 13 Å thick in place of 18": "+11 meV (1%)", "a k-mesh about 1.25 times as coarse each way": "+4 meV (1%)", "the two flat slabs of the nearest thicknesses in place of the line through all": "-1 meV (0%)"}, "trial_with_spin": "In r²SCAN+rVV10, on the relaxation's k-mesh and begun with 1 μB on each transition-metal atom, the thinner slab kept no moment over 0.05 μB.", "vicinal_face's_surface_energy_J_per_m2": {"r²SCAN+rVV10": 3.592, "PBEsol": 3.37, "RPBE": 2.831, "LDA": 3.47}, "vicinal_face's_work_function_eV": {"r²SCAN+rVV10": 4.23, "PBEsol": 4.22, "RPBE": 3.96, "LDA": 4.43}, "step_dipole_debye_per_period": {"r²SCAN+rVV10": 0.442, "PBEsol": 0.416, "RPBE": 0.408, "LDA": 0.401}, "change_in_PBEsol's_dipole_on_the_thinner_slab": "+0.014 debye (3%)", "in_PBEsol": {"missing_neighbours_per_period_beyond_the_terraces'": 4.0, "estimate_from_the_terrace's_energy_and_square_roots_of_neighbour_counts_meV_per_period": 1544, "fall_in_the_step's_energy_by_relaxation_meV_per_period": 351, "slab": {"face": "(5 5 -2)", "atoms": {"Mo": 41}, "thickness_in_the_terrace's_layers": 8.2, "cell_ang": [[4.424, 0.0, 0.0], [0.0, 8.127, 0.0], [0.0, 0.0, 29.0]], "upper_face's_atoms_that_lack_neighbours": ["Mo at 0.00 5.62 22.80; 7 neighbours; moved by +0.00 -0.10 -0.21; bonds -4.0%; d centre -2.07 eV", "Mo at 2.21 4.21 22.42; 9 neighbours; moved by +0.00 +0.00 -0.17; bonds -2.4%; d centre -2.40 eV", "Mo at 0.00 2.65 22.03; 10 neighbours; moved by +0.00 -0.06 -0.13; bonds -1.6%; d centre -2.39 eV", "Mo at 2.21 1.21 21.67; 10 neighbours; moved by +0.00 +0.00 -0.07; bonds -1.3%; d centre -2.30 eV", "Mo at 0.00 7.78 21.30; 11 neighbours; moved by +0.00 -0.05 -0.01; bonds -0.9%; d centre -2.53 eV", "Mo at 2.21 6.37 20.95; 13 neighbours; moved by +0.00 +0.04 +0.07; bonds -0.9%; d centre -2.70 eV"]}}, "terrace's_surface_energy_J_per_m2": {"r²SCAN+rVV10": 3.357, "PBEsol": 3.135, "RPBE": 2.643, "LDA": 3.23}, "terrace's_work_function_eV": {"r²SCAN+rVV10": 4.69, "PBEsol": 4.66, "RPBE": 4.38, "LDA": 4.85}, "bulk_lattices_ang": {"r²SCAN+rVV10": {"a": 3.149}, "PBEsol": {"a": 3.128}, "RPBE": {"a": 3.174}, "LDA": {"a": 3.113}}, "run_times": ["r²SCAN+rVV10 fit of a bulk lattice, in VASP (1 atoms): 108 s on 16 vCPUs (AMD EPYC).", "PBEsol fit of a bulk lattice, in VASP (1 atoms): 34 s on 16 vCPUs (AMD EPYC).", "RPBE fit of a bulk lattice, in VASP (1 atoms): 27 s on 16 vCPUs (Intel Xeon).", "LDA fit of a bulk lattice, in VASP (1 atoms): 26 s on 16 vCPUs (Intel Xeon).", "PBEsol relaxation of a slab, in VASP (41 atoms): 1,383 s on 32 vCPUs (AMD EPYC).", "r²SCAN+rVV10 single point of a slab, in VASP (41 atoms): 4,953 s on 32 vCPUs (AMD EPYC).", "PBEsol relaxation of a slab, in VASP, 10 runs (4 to 29 atoms): 90 to 2,325 s each on 16 vCPUs (AMD EPYC).", "r²SCAN+rVV10 single point of a slab, in VASP, 10 runs (4 to 29 atoms): 275 to 2,699 s each on 16 vCPUs (AMD EPYC).", "PBEsol single point of a slab, in VASP, 2 runs (41 atoms): 1,200 to 1,362 s each on 32 vCPUs (AMD EPYC).", "PBEsol single point of a slab, in VASP, 10 runs (4 to 29 atoms): 87 to 1,177 s each on 16 vCPUs (AMD EPYC, Intel Xeon).", "RPBE single point of a slab, in VASP (41 atoms): 2,252 s on 32 vCPUs (AMD EPYC).", "RPBE single point of a slab, in VASP, 9 runs (4 to 12 atoms): 123 to 1,213 s each on 16 vCPUs (AMD EPYC, Intel Xeon).", "LDA single point of a slab, in VASP (41 atoms): 1,319 s on 32 vCPUs (AMD EPYC).", "LDA single point of a slab, in VASP, 9 runs (4 to 12 atoms): 108 to 1,365 s each on 16 vCPUs (AMD EPYC, Intel Xeon)."]}